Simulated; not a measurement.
{"formula": "NbHS2", "space_group": "R3m", "property": "refractive index and optical absorption", "method": {"name": "r²SCAN+rVV10 by independent particles, moved to HSE06's gap, without excitons, local fields, phonons or spin–orbit coupling", "program": "dft", "known_error": "In our tests on 54 crystals with direct gaps over 1.2 eV, it missed the refractive index measured below the gap by 3% on average, while Abbe numbers were about a quarter too high, and absorption near the edge was often only half the measured."}, "notes": ["Local fields would lower the index and the absorption most for light polarised perpendicular to its layers. In our tests on four layered semiconductors, that index less the one within the layers was 0.2 to 0.6 too high, so a large birefringence may be half the real one, and a small one many times too small or of the wrong sign.", "The onsets share the error of HSE06's gap. In our tests on 150 semiconductors to which it gave 1 to 4 eV, HSE06 missed the measured gap by 0.3 eV on average, and was up to about 1 eV too narrow in ionic ones.", "Coordinates of k are in the reciprocal axes of the conventional cell.", "The remaining notes are on the crystal's structure and ground state.", "The gap in r²SCAN+rVV10 is typically 20 to 30% too narrow, by our tests."], "caution": "Some of these results are doubtful; see the notes after them.", "structure": {"cell": {"a": 3.329, "c": 18.925}, "sites": [["Nb", "3a", 0, 0, 0], ["H", "3a", 0, 0, 0.3331], ["S", "3a", 0, 0, 0.5803], ["S", "3a", 0, 0, 0.7529]], "relaxed_in": "r²SCAN+rVV10", "starting_structure": "a calculated one from the Alexandria database"}, "values": {"refractive_index_at_long_wavelengths": 3.12, "electronic_permittivity": 9.73, "refractive_index_at_589_nm": 3.44, "refractive_index_at_589_nm_by_polarisation": {"across c": 3.61, "along c": 3.08}, "birefringence_at_long_wavelengths": 0.374, "birefringence_at_589_nm": 0.521, "abbe_number": null, "onset_of_direct_absorption_at_1_per_μm_eV": 2.75, "onset_above_band_gap_eV": 0.36, "onset_of_direct_absorption_at_10_per_μm_eV": 3.1, "direct_absorption_at_589_nm_per_μm": 0, "efficiency_of_an_ideal_solar_cell_0.5_μm_thick_by_direct_absorption_percent": 6.6}, "ground_state": {"method": "r²SCAN+rVV10", "program": "dft", "energy_above_hull_meV_per_atom": 0, "magnetic_order": "none"}, "notes_on_the_results": {"notes": ["Every transition is moved up by 0.41 eV, which makes the least direct gap 2.75 eV, as in HSE06. The band gap in HSE06 is 2.39 eV, and without phonons nothing is absorbed between the two.", "The transition across r²SCAN+rVV10's least direct gap, at a point near k = (0.03, 0, 1.48), is weak: its Kane energy 2|p|²/m is 0.66 eV, as a mean over polarisations (0.99 across c and 0.00 along c). The first transition at that point whose mean Kane energy is 1 eV or more lies 0.53 eV higher.", "Some polarisation reaches 1 per μm at 2.75 eV, and at 3.03 eV all of them do, a spread of 0.28 eV. By axis, it is first reached at 2.75 eV across c and 3.03 eV along c.", "Up to 10 eV, the mean ε₂, smoothed by 0.1 eV, has peaks of 17 at 4.1 eV and 16 at 6.1 eV.", "The mean index rises by 0.3364 from 656 to 486 nm, for an Abbe number of 7.3, which doesn't count, since with phonons the crystal would absorb some of that light across its indirect gap.", "Sunlight (AM1.5G) offers 7.6 mA/cm² above the band gap of 2.39 eV, of which a film 500 nm thick on a mirror, with no reflection at its front, absorbs 3.4 by direct transitions. With only the radiative loss of a perfect absorber with that gap, a film's efficiency would be 6.6%. With so indirect a gap a real film also absorbs with a phonon's help, as silicon does, and could be far more efficient."]}, "run_times": {"this_property": ["HSE06 single point with band energies (4 atoms, 196 k-points, bands at 6 k-points): 10 s on 16 vCPUs (Intel Xeon).", "r²SCAN+rVV10 single point with independent-particle optics (4 atoms, 338 k-points, 169-point k-mesh for the optics, 32 bands, k·p interpolation between the k-points): 9 s on 4 vCPUs (AMD EPYC).", "r²SCAN+rVV10 single point with independent-particle optics (4 atoms, 338 k-points, 1 k-point for the optics, 12 empty bands): 9 s on 4 vCPUs (AMD EPYC).", "Together these used 3.9 vCPU-minutes."]}}